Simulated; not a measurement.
{"formula": "BaInAlF6", "space_group": "P3m1", "property": "effective masses", "method": {"name": "r²SCAN without spin–orbit coupling or phonons, as the bare bands' conductivity masses, averaged over each edge's carriers at 300 K", "program": "The DFT code and BoltzTraP2 26.3.1", "known_error": "In our tests against HSE06 with spin–orbit coupling, r²SCAN's mean masses were 8% off for the electrons of 12 semiconductors and 13% off for the holes of nine, which were mostly too light."}, "notes": ["A carrier's mass is the harmonic mean over directions.", "The distance to the next band is the least at one k-point, among the states within 0.1 eV of the edge.", "The remaining notes are on the crystal's structure and ground state.", "The gap of a halide in r²SCAN is typically 25 to 35% too narrow, by our tests."], "values": {"electron_mass_mₑ": 1.1, "electron_masses_by_direction_mₑ": {"in the ab plane": 1.6, "along c": 0.67}, "electron_density_of_states_mass_mₑ": 1.2, "effective_density_of_conduction_states_at_300_K_per_cm3": 3.5e+19, "conduction_bottom_at": "A", "distance_to_the_next_conduction_band_eV": 0.99, "hole_mass_mₑ": 2.3, "hole_masses_by_direction_mₑ": {"in the ab plane": 1.7, "along c": 7.6}, "hole_density_of_states_mass_mₑ": 4.4, "effective_density_of_valence_states_at_300_K_per_cm3": 2.3e+20, "valence_top_at": "H", "distance_to_the_next_valence_band_eV": "over 3"}, "structure": {"cell": {"a": 5.639, "c": 4.739}, "sites": [["Ba", "1a", 0, 0, 0], ["In", "1b", "1/3", "2/3", 0.4555], ["Al", "1c", "2/3", "1/3", 0.6624], ["F", "3d", 0.514, 0.486, 0.8815], ["F", "3d", 0.8236, 0.1764, 0.4579]], "relaxed_in": "r²SCAN", "starting_structure": "a calculated one from the Alexandria database"}, "ground_state": {"method": "r²SCAN", "program": "dft", "energy_above_hull_meV_per_atom": 50, "magnetic_order": "none"}, "notes_on_the_results": {"notes": ["Holes, whose edge lies at H: 1.69 mₑ in the ab plane and 7.63 along c, with a harmonic mean of 2.28. Their density-of-states mass, with all bands and valleys, is 4.43 mₑ. At the edge's own wavevector, the next band lies 3.40 eV lower. Among the states within 0.1 eV of the edge, that vertical distance falls to about 3.21 eV."]}, "run_times": {"this_property": ["r²SCAN single point with band energies (9 atoms, 80 k-points, bands at 62 k-points): 15 s on 4 vCPUs (AMD EPYC).", "r²SCAN single point with band energies, 4 runs (9 atoms, 80 k-points): from 10 s to 14 s (both of those: bands at 320 k-points) on 16 vCPUs (AMD EPYC), summing to 46 s.", "BoltzTraP2, band interpolation and Boltzmann transport (9 atoms, 3 bands, 568 irreducible k-points): 7 s on 4 vCPUs (AMD EPYC).", "Together these used 14 vCPU-minutes."]}}